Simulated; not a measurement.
{"formula": "Ba3Ag2In", "space_group": "Cmmm", "property": "relaxed structure and formation energy", "method": {"name": "r²SCAN", "program": "dft", "known_error": "On alloys and other crystals with few anions or none in our tests, it missed measured formation enthalpies by 0.05 eV per atom and volumes by 1.5% on average. Its competing phases and elements may have used any of our builds. Put on one zero, their energies agreed within 0.13 meV per atom in nine of ten, but about one magnetic run in fifty ended in another state."}, "notes": ["A learned potential took the relaxation's first steps, and DFT finished it. No distortion of lower symmetry was looked for, except any that an order of spins or orbitals brings, so the crystal may be unstable against one.", "The hull is built from a list of measured and predicted phases of these elements, in the same method. Most of those were relaxed by a learned potential and then loosely by DFT, which in a few left the potential's cell as it was.", "In our tests the cohesive energies of 22 transition metals missed by 0.4 eV per atom on average, and a compound carries its elements' errors in proportion.", "The states at the Fermi level are averaged over about 0.1 eV.", "A label such as Ba1 counts that element's sites, in the structure's order.", "The formation energy is relative to bcc Ba, fcc Ag and tetragonal In."], "structure": {"cell": {"a": 5.924, "b": 17.716, "c": 4.081}, "sites": [["Ba", "2a", 0, 0, 0], ["Ba", "4i", 0, 0.3299, 0], ["Ag", "4j", 0, 0.161, 0.5], ["In", "2c", 0.5, 0, 0.5]], "relaxed_in": "r²SCAN", "before_relaxation": {"source": "a calculated one from the Alexandria database", "space_group": "Cmmm", "cell": {"a": 5.951, "b": 17.855, "c": 4.125}, "sites": [["Ba", "2a", 0, 0, 0], ["Ba", "4i", 0, 0.3305, 0], ["Ag", "4j", 0, 0.1617, 0.5], ["In", "2c", 0.5, 0, 0.5]]}}, "values": {"formation_energy_eV_per_atom": -0.333, "energy_above_hull_meV_per_atom": 38, "cohesive_energy_eV_per_atom": 2.71, "band_gap_eV": 0.0, "states_at_fermi_level_per_eV_per_atom": 0.63, "unenhanced_sommerfeld_coefficient_mJ_per_K2_per_mol_of_atoms": 1.49, "density_g_per_cm3": 5.76, "volume_Å3_per_atom": 35.69, "magnetic_order": "none", "dimensions_of_bonding": 3, "is_polar": false, "nearest_neighbours_Å": {"Ba–Ag": 3.51, "Ba–In": 3.6}, "neighbours": {"Ba1": "4 Ag at 3.51 Å, 4 In at 3.60 Å and 6 Ba (2 at 4.08 and 4 at 4.23 Å)", "Ba2": "6 Ag (4 at 3.60 and 2 at 3.62 Å), 2 In at 3.64 Å and 6 Ba (2 at 4.08, 2 at 4.10 and 2 at 4.23 Å)", "Ag": "8 Ba (2 at 3.51, 4 at 3.60 and 2 at 3.62 Å)", "In": "8 Ba (4 at 3.60 and 4 at 3.64 Å)"}, "lowest_mixture_of_other_formulas": [{"formula": "BaAg", "space_group": "Pnma", "share_of_atoms": 0.667, "formation_energy_eV_per_atom": -0.267, "structure_is_from": "the Materials Project"}, {"formula": "BaIn", "space_group": "Cmcm", "share_of_atoms": 0.333, "formation_energy_eV_per_atom": -0.579, "structure_is_from": "the Materials Project"}], "energy_above_that_mixture_meV_per_atom": 38}, "notes_on_the_results": {"notes": ["Another structure of this formula, one from Alexandria in space group P4/mmm, lies 2 meV per atom above the crystal, which counts as a tie, and has nearly the same volume.", "No lower state came from starting with parallel spins."]}, "run_times": {"relaxation_and_ground_state": ["The learned potential PET-MAD, first guess at the structure, which DFT may not use (6 atoms): 16 s on 4 vCPUs (AMD EPYC).", "r²SCAN single point, 4 runs (6 atoms): from 6 s (144 k-points, light settings) to 13 s (144 k-points, spin-polarised, light settings) on 4 vCPUs (AMD EPYC), summing to 44 s.", "r²SCAN relaxation, 2 runs (6 atoms): 9 s (384 k-points, 4 steps) and 10 s (224 k-points, 5 steps) on 16 vCPUs (AMD EPYC).", "r²SCAN single point with band energies (6 atoms, 240 k-points, bands at 187 k-points): 8 s on 16 vCPUs (AMD EPYC).", "Together these used 11 vCPU-minutes."]}}